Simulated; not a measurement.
{"formula": "Sr2ScNbO6", "space_group": "C2/m", "property": "relaxed structure and formation energy", "method": {"name": "r²SCAN", "program": "dft", "known_error": "On oxides and halides in our tests, it missed measured formation enthalpies by 0.07 eV per atom and volumes by 1% on average. Its competing phases and elements may have used any of our builds. Put on one zero, their energies agreed within 0.13 meV per atom in nine of ten, but about one magnetic run in fifty ended in another state."}, "notes": ["The hull is built from a list of measured and predicted phases of these elements, in the same method. Most of those were relaxed by a learned potential and then loosely by DFT, which in a few left the potential's cell as it was.", "In our tests the cohesive energies of 22 transition metals missed by 0.4 eV per atom on average, and a compound carries its elements' errors in proportion.", "A label such as O1 counts that element's sites, in the structure's order.", "The formation energy is relative to fcc Sr (ferromagnetic in r²SCAN, unlike the real metal; the moments lower that metal by about 8 meV per Sr atom), hcp Sc (ferromagnetic in r²SCAN, unlike the real metal; the moments lower that metal by about 40 meV per Sc atom), bcc Nb and O₂ molecules.", "In a wide-gap oxide of Ti, V, Nb, Ta, Mo or W, the gap in r²SCAN is typically 0 to 15% below the measured edge of absorption, by our tests."], "caution": "Some of these results are doubtful; see the notes after them.", "values": {"formation_energy_eV_per_atom": -3.421, "energy_above_hull_meV_per_atom": 0, "cohesive_energy_eV_per_atom": 6.53, "band_gap_eV": 3.48, "gap_is_direct": false, "least_direct_gap_eV": 3.53, "density_g_per_cm3": 5.18, "volume_Å3_per_atom": 13.11, "magnetic_order": "none", "dimensions_of_bonding": 3, "is_polar": false, "nearest_neighbours_Å": {"Nb–O": 1.99, "Sc–O": 2.09, "Sr–O": 2.52}, "neighbours": {"Sr": "11 O at 2.52 to 3.08 Å [1 more O at 3.21 Å]", "Sc": "6 O (4 at 2.09 and 2 at 2.10 Å) [ScO₆ octahedron]", "Nb": "6 O at 1.99 Å [NbO₆ octahedron]", "O1": "1 Nb at 1.99 Å, 1 Sc at 2.10 Å (Nb–O–Sc 159°) and 3 Sr (1 at 2.52 and 2 at 2.88 Å)", "O2": "1 Nb at 1.99 Å, 1 Sc at 2.09 Å (Nb–O–Sc 164°) and 4 Sr (2 at 2.63 to 2.64 and 2 at 3.06 to 3.08 Å)"}, "shortest_distances_of_other_pairs_Å": {"Sr–Nb": 3.47, "Sr–Sc": 3.47, "Sr–Sr": 3.99}, "lowest_mixture_of_other_formulas": [{"formula": "Sr5Nb4O15", "space_group": "P-3c1", "share_of_atoms": 0.4, "formation_energy_eV_per_atom": -3.215, "structure_is_from": "the Materials Project"}, {"formula": "SrSc2O4", "space_group": "Pnma", "share_of_atoms": 0.35, "formation_energy_eV_per_atom": -3.647, "structure_is_from": "the Materials Project"}, {"formula": "Sr4Nb2O9", "space_group": "P6_3/m", "share_of_atoms": 0.25, "formation_energy_eV_per_atom": -3.182, "structure_is_from": "the Materials Project"}], "energy_above_that_mixture_meV_per_atom": -63}, "structure": {"cell": {"a": 9.852, "b": 5.699, "c": 5.731, "beta": 125.46}, "sites": [["Sr", "4i", 0.2498, 0, 0.7438], ["Sc", "2a", 0, 0, 0], ["Nb", "2d", 0, 0.5, 0.5], ["O", "4i", 0.2569, 0, 0.1907], ["O", "8j", 0.0355, 0.2555, 0.2926]], "relaxed_in": "r²SCAN", "before_relaxation": {"source": "a calculated one from the Open Quantum Materials Database", "space_group": "C2/m", "cell": {"a": 9.881, "b": 5.718, "c": 5.747, "beta": 125.44}, "sites": [["Sr", "4i", 0.2499, 0, 0.7426], ["Sc", "2a", 0, 0, 0], ["Nb", "2d", 0, 0.5, 0.5], ["O", "4i", 0.2557, 0, 0.1852], ["O", "8j", 0.0379, 0.2541, 0.2936]]}}, "notes_on_the_results": {"notes": ["A learned potential took the relaxation's first steps, and DFT finished it. Its relaxation looked for no distortion of lower symmetry, except any that an order of spins or orbitals brings. A separate calculation of its harmonic phonons, in the same method, gave an imaginary mode. That may mean that the crystal would distort at 0 K. These values are for the structure as given.", "Through its 11 O, Sr shares faces with 4 Sr, 3 Sc and 3 Nb, edges with 2 Sr, 1 Sc and 1 Nb, and corners with 10 Sr. Through its 6 O, Sc shares faces with 6 Sr, edges with 2 Sr, and corners with 6 Nb. Through its 6 O, Nb shares faces with 6 Sr, edges with 2 Sr, and corners with 6 Sc.", "Another structure of this formula, one from the Materials Project in space group P2_1/c, lies 1 meV per atom below the crystal, which counts as a tie, and has nearly the same volume.", "No moments survive from a start with parallel spins.", "The band gap is indirect, from the zone-boundary point k = (1, 0, 0) to Γ. The least direct gap lies at a point near k = (0.36, 0, 0). Here k is in the reciprocal axes of the conventional cell."]}, "run_times": {"relaxation_and_ground_state": ["The learned potential PET-MAD, first guess at the structure, which DFT may not use (10 atoms): 14 s on 4 vCPUs (AMD EPYC).", "r²SCAN single point, 2 runs (10 atoms): 10 s (4×4×4 k-mesh, spin-polarised) and 15 s (300 k-points) on 4 vCPUs (AMD EPYC).", "r²SCAN relaxation (10 atoms, 4×4×4 k-mesh, 5 steps): 11 s on 4 vCPUs (AMD EPYC).", "r²SCAN single point with band energies, 2 runs (10 atoms, 4×4×4 k-mesh): 6 s (bands at 21 k-points) and 11 s (bands at 133 k-points) on 4 vCPUs (AMD EPYC).", "Together these used 4.5 vCPU-minutes."]}}